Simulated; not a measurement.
{"conductor": "WSi2 (C11b)", "space_group": "I4/mmm (139)", "shape": "a free-standing (110) film", "atoms_in_the_bare_cut's_repeat": "W5Si10", "nominal_thickness_nm_at_r²SCAN's_lattice": 1.14, "series": ["The (110) films of WSi2 (C11b)", "Conductors' bare films of about 1.15 nm in thickness"], "about": "The ballistic conductance counts the channels that are open along the current, with the atoms at rest. It's the most that this perfect periodic structure could pass, with ideal contacts, and isn't a resistivity: a real line conducts far less once it's longer than a mean free path, and roughness can scatter its surface's states most.", "method": "Plane-wave PAW DFT in VASP, in r²SCAN, PBEsol, RPBE and PBEsol+SOC, at 450 eV, with the datasets Si and W_sv, about 15 Å of vacuum and no dipole correction. The structure is r²SCAN's, and in PBEsol and RPBE it's scaled evenly to that method's own bulk volume, without being relaxed again. PBEsol+SOC adds spin–orbit coupling to PBEsol's converged potential, without further self-consistency. The self-consistent run, which gives the work function, has a Gaussian smearing of 0.06 eV, and k-points that span 60 Å or more. In its fixed potential we took the bands and their slopes at 208 k-points in r²SCAN. Our own script then continued each level linearly across its cell of that mesh, found the chemical potential at 300 K, and averaged the number of open channels over the electrons' energies. The bulk's values are calculated likewise, along the same direction. The nominal thickness is that of a layer that holds the conductor's atoms at the bulk's mean volume for an atom. The excess energy is at 0 K, over as much of the bulk crystal as its atoms make. 1 fΩ m² is 10⁻¹⁵ Ω m², and one quantum is 77.5 µS.", "structure_found_by": "It's a flat cut through the crystal. It keeps r²SCAN's bulk lattice along its plane, in the shortest repeat. PBEsol relaxed all its atoms, both as cut and from a shaken start with no symmetry. The shaken one ended no lower, to within 6 meV, so r²SCAN then relaxed the other. Longer repeats and other packings weren't searched, so it needn't be the lowest form, and a real film might reconstruct or break up. r²SCAN's relaxation has 0.1 eV of smearing, and k-points that span 40 Å or more. With those it also tried a start with parallel moments and one with mixed signs. No moment of 0.1 μB stayed that lowers the cell by 3 meV, so the final runs start with no spin.", "tests": "Our sums gave free electrons' exact conductance within 1% in one, two and three dimensions, but they can miscount at a node or a small gap, usually upwards, unless the mesh there is very fine. Several metals' bulk conductances are within about 1% of those that a second code, our DFT code, gave by another method, and CoSi's and CuAl2's within 3%. A finer mesh moved most tested bulks' by at most about 1%. In seven films, of Cu, Ru, Mo, NiAl, MoP, CoSi and NbAs, a cutoff of 600 eV, 5 Å more vacuum, denser k-points or a finer mesh for the bands moved r²SCAN's conductance by at most 1.1%, its excess energy by 0.4% and its work function by 0.03 eV (0.7%). ", "lab_check": "The conductance hasn't been checked against measurements. The work functions missed our check, on 24 clean faces of ten elements, in films of 1.5 nm or more, against Derry, Kern and Worth's recommended values (as arXiv:1902.07811 quotes them). On average r²SCAN's were 0.28 eV (5.9%) off, PBEsol's 0.20 eV (4.2%) and RPBE's 0.41 eV (8.7%), mostly too low, where our mark was 5%. Their changes between faces were 38 to 43% off, against a mark of 35%, though about 89% had the right sign.", "results": {"r²SCAN": {"ballistic_conductance_along": {"[1-1-1]": {"in_quanta_of_2e2_over_h_per_nm_of_width": 5.9, "per_area_of_the_cross_section_per_fOhm_m2": 0.402, "the_bulk's_per_fOhm_m2": 0.152, "over_the_bulk's": 2.64, "quanta_with_the_chemical_potential_shifted_by_eV": {"-0.2": 7.99, "-0.1": 7.23, "+0.1": 5.28, "+0.2": 5.11}, "conductivity_over_the_bulk's_if_all_states_had_one_lifetime": 1.35}, "[1-10]": {"in_quanta_of_2e2_over_h_per_nm_of_width": 6.15, "per_area_of_the_cross_section_per_fOhm_m2": 0.419, "the_bulk's_per_fOhm_m2": 0.131, "over_the_bulk's": 3.2, "quanta_with_the_chemical_potential_shifted_by_eV": {"-0.2": 7.58, "-0.1": 6.54, "+0.1": 6.4, "+0.2": 7.03}, "conductivity_over_the_bulk's_if_all_states_had_one_lifetime": 1.75}}, "density_of_states_at_the_chemical_potential_per_eV_and_atom_of_the_conductor": 0.376, "the_bulk's_density_of_states": 0.0638, "work_function_eV": 4.25, "excess_energy_eV_per_atom": 0.359, "excess_energy_per_nominal_surface_J_m2": 2.43}, "PBEsol": {"lengths_scaled_by": 0.9988, "ballistic_conductance_along": {"[1-1-1]": {"in_quanta_of_2e2_over_h_per_nm_of_width": 6.59, "per_area_of_the_cross_section_per_fOhm_m2": 0.45, "the_bulk's_per_fOhm_m2": 0.168, "over_the_bulk's": 2.68, "quanta_with_the_chemical_potential_shifted_by_eV": {"-0.2": 8.64, "-0.1": 8.11, "+0.1": 6.56, "+0.2": 6.28}, "conductivity_over_the_bulk's_if_all_states_had_one_lifetime": 1.41}, "[1-10]": {"in_quanta_of_2e2_over_h_per_nm_of_width": 6.94, "per_area_of_the_cross_section_per_fOhm_m2": 0.474, "the_bulk's_per_fOhm_m2": 0.138, "over_the_bulk's": 3.45, "quanta_with_the_chemical_potential_shifted_by_eV": {"-0.2": 8.27, "-0.1": 7.51, "+0.1": 8.16, "+0.2": 8.1}, "conductivity_over_the_bulk's_if_all_states_had_one_lifetime": 1.95}}, "density_of_states_at_the_chemical_potential_per_eV_and_atom_of_the_conductor": 0.451, "the_bulk's_density_of_states": 0.073, "work_function_eV": 4.37, "excess_energy_eV_per_atom": 0.377, "excess_energy_per_nominal_surface_J_m2": 2.56}, "RPBE": {"lengths_scaled_by": 1.0097, "ballistic_conductance_along": {"[1-1-1]": {"in_quanta_of_2e2_over_h_per_nm_of_width": 6.29, "per_area_of_the_cross_section_per_fOhm_m2": 0.425, "the_bulk's_per_fOhm_m2": 0.159, "over_the_bulk's": 2.66, "quanta_with_the_chemical_potential_shifted_by_eV": {"-0.2": 8.26, "-0.1": 8.02, "+0.1": 6.42, "+0.2": 6.86}, "conductivity_over_the_bulk's_if_all_states_had_one_lifetime": 1.37}, "[1-10]": {"in_quanta_of_2e2_over_h_per_nm_of_width": 6.47, "per_area_of_the_cross_section_per_fOhm_m2": 0.437, "the_bulk's_per_fOhm_m2": 0.133, "over_the_bulk's": 3.29, "quanta_with_the_chemical_potential_shifted_by_eV": {"-0.2": 8.02, "-0.1": 7.52, "+0.1": 7.66, "+0.2": 7.74}, "conductivity_over_the_bulk's_if_all_states_had_one_lifetime": 1.81}}, "density_of_states_at_the_chemical_potential_per_eV_and_atom_of_the_conductor": 0.451, "the_bulk's_density_of_states": 0.0739, "work_function_eV": 4.15, "excess_energy_eV_per_atom": 0.321, "excess_energy_per_nominal_surface_J_m2": 2.13}, "PBEsol+SOC": {"lengths_scaled_by": 0.9988, "ballistic_conductance_along": {"[1-1-1]": {"in_quanta_of_2e2_over_h_per_nm_of_width": 5.89, "per_area_of_the_cross_section_per_fOhm_m2": 0.402, "the_bulk's_per_fOhm_m2": 0.164, "over_the_bulk's": 2.46, "quanta_with_the_chemical_potential_shifted_by_eV": {"-0.2": 7.15, "-0.1": 7.48, "+0.1": 5.54, "+0.2": 5.7}, "conductivity_over_the_bulk's_if_all_states_had_one_lifetime": 1.18}, "[1-10]": {"in_quanta_of_2e2_over_h_per_nm_of_width": 6.26, "per_area_of_the_cross_section_per_fOhm_m2": 0.427, "the_bulk's_per_fOhm_m2": 0.132, "over_the_bulk's": 3.24, "quanta_with_the_chemical_potential_shifted_by_eV": {"-0.2": 6.41, "-0.1": 6.5, "+0.1": 6.84, "+0.2": 7.2}, "conductivity_over_the_bulk's_if_all_states_had_one_lifetime": 1.55}}, "density_of_states_at_the_chemical_potential_per_eV_and_atom_of_the_conductor": 0.455, "the_bulk's_density_of_states": 0.073}}, "agreement_on_the_conductance_per_area": {"[1-1-1]": {"range_across_methods_as_percent_of_their_mean": 11, "it_is": "above the bulk's in every method"}, "[1-10]": {"range_across_methods_as_percent_of_their_mean": 12, "it_is": "above the bulk's in every method"}}, "inside_the_film": {"about": "In r²SCAN. The shares of the conductance along [1-1-1] weigh each state by its projections on the atoms' spheres, which favour d orbitals.", "layers": 5, "spacings_of_the_top_layers_in_the_bulk_and_here_A": [[2.273, 2.253], [2.273, 2.274], [2.273, 2.274]], "percent_of_the_conductance_by_layer_from_the_top": [["WSi2", 34.7], ["WSi2", 10.3], ["WSi2", 10.0], ["WSi2", 10.3], ["WSi2", 34.7]]}, "structure_in_r²SCAN": {"repeat_A": [[4.5148, 0.0, 0.0], [2.227, 3.9273, 0.0]], "currents'_directions": {"[1-1-1]": [1.0, 0.0, 0.0], "[1-10]": [0.503, -0.864, 0.0]}, "atoms_A": [["Si", 4.46, 2.598, 7.474], ["Si", 2.282, 1.329, 7.474], ["W", 0.0, 0.0, 7.62], ["Si", 1.115, 0.65, 9.76], ["Si", 5.627, 3.278, 9.76], ["W", 3.371, 1.964, 9.807], ["Si", 4.496, 2.619, 12.05], ["Si", 2.246, 1.308, 12.05], ["W", 0.0, 0.0, 12.05], ["Si", 1.115, 0.65, 14.34], ["Si", 5.627, 3.278, 14.34], ["W", 3.371, 1.964, 14.293], ["Si", 4.46, 2.598, 16.626], ["Si", 2.282, 1.329, 16.626], ["W", 0.0, 0.0, 16.48]]}, "run_times": ["r²SCAN relaxation of a bulk crystal, in VASP, 2 runs (3 atoms): 59 to 133 s each on 16 vCPUs (AMD EPYC, Intel Xeon).", "r²SCAN bands of a bulk crystal, in VASP (3 atoms): 1,541 s on 32 vCPUs (Intel Xeon).", "PBEsol relaxation of a bulk crystal, in VASP, 2 runs (3 atoms): 16 to 63 s each on 16 vCPUs (AMD EPYC, Intel Xeon).", "PBEsol bands of a bulk crystal, in VASP (3 atoms): 377 s on 32 vCPUs (Intel Xeon).", "RPBE relaxation of a bulk crystal, in VASP, 2 runs (3 atoms): 25 to 100 s each on 16 vCPUs (AMD EPYC, Intel Xeon).", "RPBE bands of a bulk crystal, in VASP (3 atoms): 729 s on 32 vCPUs (AMD EPYC).", "PBEsol bands with spin–orbit coupling of a bulk crystal, in VASP (3 atoms): 2,118 s on 32 vCPUs (Intel Xeon).", "PBEsol relaxation of a film, in VASP, 2 runs (15 atoms): 188 to 494 s each on 16 vCPUs (AMD EPYC, Intel Xeon).", "r²SCAN relaxation of a film, in VASP (15 atoms): 542 s on 16 vCPUs (AMD EPYC).", "r²SCAN single point of a film, in VASP, 2 runs (15 atoms): 781 to 782 s each on 16 vCPUs (AMD EPYC, Intel Xeon).", "r²SCAN bands of a film, in VASP (15 atoms): 1,863 s on 16 vCPUs (AMD EPYC).", "r²SCAN single point of a bulk crystal, in VASP (3 atoms): 194 s on 16 vCPUs (AMD EPYC).", "PBEsol bands of a film, in VASP (15 atoms): 1,379 s on 16 vCPUs (AMD EPYC).", "PBEsol single point of a bulk crystal, in VASP (3 atoms): 129 s on 16 vCPUs (Intel Xeon).", "RPBE bands of a film, in VASP (15 atoms): 1,090 s on 16 vCPUs (AMD EPYC).", "RPBE single point of a bulk crystal, in VASP (3 atoms): 82 s on 16 vCPUs (Intel Xeon).", "PBEsol bands with spin–orbit coupling of a film, in VASP (15 atoms): 3,858 s on 16 vCPUs (Intel Xeon)."]}